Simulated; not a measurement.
{"formula": "PbSe2", "space_group": "Pnnm", "property": "refractive index and optical absorption", "method": {"name": "r²SCAN+rVV10 by independent particles, moved to HSE06's gap, without excitons, local fields, phonons or spin–orbit coupling", "program": "dft", "known_error": "In our test on PbTe, whose gap spin–orbit coupling nearly closes, this method falsely made it a solar cell of 28% efficiency."}, "notes": ["Local fields, which are strong in a molecule or a molecular ion, would lower the index most along its bonds, and can halve the birefringence. If p, d or f levels of Pb form a band edge, spin–orbit coupling mixes them, which can shrink the spread between polarisations.", "The onsets share the error of HSE06's gap. In our tests on 56 compounds of Tl, Pb or Bi, HSE06 without spin–orbit coupling missed the measured gap by 0.5 eV on average, and was usually too wide.", "Coordinates of k are in the reciprocal axes of the conventional cell.", "The remaining notes are on the crystal's structure and ground state.", "Without spin–orbit coupling, the gap in r²SCAN+rVV10 of a compound of Pb, Bi or Po can be far wider than the real one, as it is in PbTe and Bi₂Te₃.", "With spin–orbit coupling a gap in r²SCAN+rVV10 is usually too narrow, so it needn't be nearer the real one than the gap without."], "caution": "Some of these results are doubtful; see the notes after them.", "structure": {"cell": {"a": 5.656, "b": 7.416, "c": 4.458}, "sites": [["Pb", "2a", 0, 0, 0], ["Se", "4g", 0.1545, 0.3922, 0]], "relaxed_in": "r²SCAN+rVV10", "starting_structure": "a calculated one from the Alexandria database"}, "values": {"refractive_index_at_long_wavelengths": 3.42, "electronic_permittivity": 11.7, "refractive_index_at_589_nm": 3.09, "refractive_index_at_589_nm_by_polarisation": {"along a": 3.76, "along b": 2.06, "along c": 3.3}, "birefringence_at_long_wavelengths": 1.046, "birefringence_at_589_nm": 1.701, "abbe_number": null, "onset_of_direct_absorption_at_1_per_μm_eV": 1.09, "onset_above_band_gap_eV": 0.39, "onset_of_direct_absorption_at_10_per_μm_eV": 1.14, "direct_absorption_at_589_nm_per_μm": 18, "efficiency_of_an_ideal_solar_cell_0.5_μm_thick_by_direct_absorption_percent": 16.9}, "ground_state": {"method": "r²SCAN+rVV10", "program": "dft", "energy_above_hull_meV_per_atom": 107, "magnetic_order": "none"}, "notes_on_the_results": {"notes": ["Spin–orbit coupling takes much of HSE06's least direct gap, so this spectrum, which lacks it, may be far from the real one.", "Every transition is moved up by 0.38 eV, which makes the least direct gap 1.09 eV, as in HSE06. The band gap in HSE06 is 0.70 eV, and without phonons nothing is absorbed between the two.", "The transition across r²SCAN+rVV10's least direct gap, at a point near k = (0.35, 0, 0.32), is allowed: its Kane energy 2|p|²/m is 2.10 eV, as a mean over polarisations (0.00 along a, 6.3 along b and 0.00 along c).", "Some polarisation reaches 1 per μm at 1.09 eV, and at 1.23 eV all of them do, a spread of 0.14 eV. By axis, it is first reached at 1.22 eV along a, 1.09 eV along b and 1.22 eV along c.", "Up to 8 eV, the mean ε₂, smoothed by 0.1 eV, has peaks of 9.7 at 1.4 eV, 7.4 at 2.9 eV and 14 at 5.2 eV.", "Light of 589 nm lies above the direct gap, so the index there is the real part of a complex one, which we haven't tested and which can change fast with the wavelength. The mean index rises by 0.3170 from 656 to 486 nm, for an Abbe number of 6.6, which doesn't count, since the crystal absorbs at or near those wavelengths.", "Sunlight (AM1.5G) offers 60.8 mA/cm² above the band gap of 0.70 eV, of which a film 500 nm thick on a mirror, with no reflection at its front, absorbs 44.4 by direct transitions. With only the radiative loss of a perfect absorber with that gap, a film's efficiency would be 16.9%. With so indirect a gap a real film also absorbs with a phonon's help, as silicon does, and could be far more efficient.", "Spin–orbit coupling, which is left out, narrows the least direct gap by 0.66 eV, and may move the onsets by as much. A solar cell's efficiency could be far from this one.", "The remaining notes are on the crystal's structure and ground state.", "Another structure of this formula, one from the Materials Project in space group I4/mcm, lies 76 meV per atom below the crystal."]}, "run_times": {"this_property": ["HSE06 single point with band energies (6 atoms, 72 k-points, bands at 9 k-points): 17 s on 16 vCPUs (AMD EPYC).", "r²SCAN+rVV10 single point with independent-particle optics (6 atoms, 180 k-points, 90-point k-mesh for the optics, 80 bands, k·p interpolation between the k-points): 35 s on 4 vCPUs (AMD EPYC).", "r²SCAN+rVV10 single point with independent-particle optics (6 atoms, 180 k-points, 1 k-point for the optics, 11 empty bands): 17 s on 4 vCPUs (AMD EPYC).", "Together these used 8.0 vCPU-minutes."]}}